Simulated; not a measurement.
{"formula": "MoNiPt6", "space_group": "P4/mmm", "property": "magnetic ground state among collinear orders", "method": {"name": "r²SCAN", "program": "dft", "known_error": "On metals of V to Ni other than oxides and halides in our tests, it told rightly whether a magnet has a net moment or is an antiferromagnet in 82 of 96, made strong magnets' net moments 14% too large on average, and gave moments to 13 of 22 that have no magnetic order. Its competing phases and elements may have used any of our builds. Put on one zero, their energies agreed within 0.13 meV per atom in nine of ten, but about one magnetic run in fifty ended in another state."}, "notes": ["The moments are spins alone, and a site's is that within a sphere whose radius is about 0.4 of its atom's shortest bond.", "The values with spin–orbit coupling rest on a further run, with no atom moved and the spins started along c. All the others leave it out.", "The polarisation is averaged over about 0.1 eV.", "Moments that are too large can reverse the polarisation's sign, as they do in iron.", "In our tests r²SCAN made most magnetic metals' net moments too large, a few by over half. A weak moment can be several times too large, and even a large one may not be real."], "caution": "Some of these results are doubtful; see the notes after them.", "structure": {"cell": {"a": 3.902, "c": 7.769}, "sites": [["Mo", "1a", 0, 0, 0], ["Ni", "1b", 0, 0, 0.5], ["Pt", "1c", 0.5, 0.5, 0], ["Pt", "1d", 0.5, 0.5, 0.5], ["Pt", "4i", 0, 0.5, 0.249]], "relaxed_in": "r²SCAN", "starting_structure": "a calculated one from the Alexandria database"}, "values": {"magnetic_order": "ferrimagnetic", "kind_of_order_is_decided_in_this_method": true, "net_moment_μB_per_formula_unit": 0.41, "magnetisation_T": 0.04, "site_moments_μB": {"Mo": 0.35, "Ni": [1.04, -1.04]}, "spin_polarisation_at_fermi_level_percent": 13, "with_spin_orbit": {"sizes_of_spin_moments_μB": {"Mo": 0.23, "Ni": 1.01}, "net_spin_moment_μB_per_formula_unit": 0.26}, "without_it_on_the_same_k_points": {"sizes_of_spin_moments_μB": {"Mo": 0.36, "Ni": 1.04}, "net_spin_moment_μB_per_formula_unit": 0.43}, "list_of_orders": [{"order": "the ground state's order (spins opposed in half of the Mo–Ni pairs at 3.86 Å, none of the Mo–Mo pairs at 3.91 Å and half of the Ni–Ni pairs at 3.91 Å)", "energy_meV_per_magnetic_atom": -15.5}, {"order": "spins opposed in half of the Ni–Ni pairs at 3.91 Å (0.1 μB on Mo)", "energy_meV_per_magnetic_atom": -12.0}, {"order": "parallel spins", "energy_meV_per_magnetic_atom": 0}]}, "ground_state": {"method": "r²SCAN", "program": "dft", "energy_above_hull_meV_per_atom": 13}, "notes_on_the_results": {"notes": ["By their coarse meshes of k-points, the list's energies can be several meV off.", "Spins are opposed in half of the Ni–Ni pairs at 3.90 Å and in all at 5.52 Å.", "This is the lowest state found from eight collinear starts. The list's distances and energies, per Ni, are from rougher runs with fewer k-points, on the structure relaxed from parallel spins. With the two compared states relaxed and with the full k-points, this state lies 16.4 meV per Ni below parallel spins. The list leaves out further states, from +3.0 up."]}}